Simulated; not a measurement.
{"material": "amorphous SiO₂/largely crystalline HfO₂ with an oxide layer of Lu, at 3.6×10¹⁴ cations/cm²", "family": "thinner and thicker dipole layers between amorphous silica and largely crystalline hafnia", "design": {"dopant": "Lu", "codopant": null, "share": 50, "cations": 4}, "added_cations_1e14_per_cm2": {"Lu": 3.63}, "method": "Learned potentials made this structure. NEP89 quenched the two films, and PET-MAD relaxed them, and then, with every mass set to 25 u, melted the middle of the stack at 5000 K, held it at 3200 K for 4.5 ps, cooled it to 1400 K in 9 ps and then to 100 K, and relaxed it. r²SCAN at 500 eV (PAW, Γ point, dipole correction) then relaxed it for up to 12 steps, towards 0.12 eV/Å. Atoms tagged 0 stayed where the potentials put them, and those tagged 2 moved as one body. The undoped stacks' and crystalline oxides' values were calculated beforehand in the DFT code, with the same PAW files. A threshold shift is the vacuum step of a blank, which is the same stack with a layer of HfO₂, less this stack's. The blank's layer has as many cations as this one. What HSE06 adds to the blank is taken from a blank with eight. No cell was tested for whether bonds still join the silica to the hafnia.", "check_against_measurements": "At this dose the method failed its check. With La, Al and Y, mean shifts from the blank were 0.165 V off, where predicting no shift gives 0.166, though the three came out in the measured order. From the stack with no layer, which wasn't the check's zero, they were 0.05 V off. The measured values were interpolated or scaled from other doses, and the other elements and quantities are unchecked at this one. No measured shift was compared for Lu.", "limits": "There is no silicon channel, gate metal or fixed charge, and the layer was put at the interface by hand. The potentials have no explicit long-range electrostatics. PET-MAD's energies favour large dipoles more than r²SCAN's do, so it probably exaggerates differences between layers. The slab's free faces can set its gap. The melt's height is fixed by an assumed volume for each oxide, which the added thickness mostly repeats.", "note": "This is one small glass. Its step scatters from glass to glass by 0.6 to 1.2 V, depending on the layer, so only the mean of many is a prediction. A state's shares are as the DFT code divides it among the atoms, and another division would give other shares.", "zero_of_the_shifts": "The blank only adds HfO₂ to HfO₂, which should shift nothing, yet its vacuum step lies 0.21 ± 0.05 V from that of the stack with no layer, for an unknown cause. So the zero of these shifts is unsure by about that much, and those from the blank were mostly more negative than the measured ones. This layer's mean shift is negative from the blank and positive from the stack with no layer, so the calculation doesn't show which way it moves a threshold.", "threshold_shift_of_all_cells_V": {"mean": -0.047, "standard_error": 0.087, "cells": 128, "mean_from_the_stack_with_no_layer": 0.166}, "r2SCAN": {"vacuum_step_hafnia_less_silica_eV": -1.088, "slab_gap_eV": 4.528, "highest_filled_state_shares": {"Si": 0.0, "O": 0.95, "Hf": 0.04, "Lu": 0.0}, "lowest_empty_state_shares": {"Si": 0.04, "O": 0.58, "Hf": 0.3, "Lu": 0.09}, "threshold_shift_V": 0.157, "largest_force_left_eV_per_angstrom": 0.055, "dopants": {"Lu": {"effective_coordination_number": 5.6, "oxygen_bond_angstrom": 2.236, "share_of_its_oxygens_on_Si": 0.47, "share_of_its_oxygens_on_Hf": 0.71}}, "Si_O_Si_bridges": 44, "oxygens_on_one_Si": 9, "O_O_bonds": 0}, "structure_from_the_learned_potentials": {"cell_angstrom": [10.5, 10.5, 28.0], "elements": "Si O Si O O Si Si O Si O O O O Si O Si O O O O Si O Si O O Si Si Si O O O O Si O O Si O O O Si O O O Si O Si O O O O O O O Si Si O O O O O O O Si Si Si O Si O O Si O O O Hf O O O Hf Hf O Hf O O O O O O O O O O Hf O O O Hf O O O Hf O O O O O Hf O O O Hf O Hf O Hf Hf O Hf O O O O O Hf Hf O Hf Hf O O O Hf O Hf Hf O O Hf O O O Hf O Hf Hf Lu O Lu O O O O O Lu Lu", "tags": "0000110001101111111110100001111010101101010011010100110011100000000011001221112122121221222111111121221122212212212212111222111122122112212221111111111111", "positions_angstrom": [[4.75, 7.036, 8.725], [2.42, 5.132, 5.98], [0.911, 1.338, 6.244], [9.968, 1.146, 5.475], [8.469, 1.196, 12.048], [7.18, 5.529, 9.378], [4.015, 5.354, 6.357], [6.361, 6.863, 8.935], [9.177, 10.267, 5.908], [10.106, 8.24, 9.741], [5.941, 0.453, 12.019], [8.077, 5.046, 8.078], [1.807, 4.126, 12.766], [4.487, 0.967, 11.28], [6.023, 4.559, 10.002], [9.563, 8.696, 11.198], [3.265, 4.508, 10.173], [9.467, 0.506, 18.203], [4.594, 0.819, 9.619], [2.11, 8.707, 9.649], [1.86, 4.708, 9.45], [4.184, 5.686, 7.966], [3.162, 8.374, 10.842], [8.884, 2.545, 8.19], [4.571, 6.675, 5.569], [6.017, 2.934, 6.332], [1.333, 4.062, 6.573], [7.352, 0.341, 11.222], [9.661, 7.372, 12.124], [7.793, 5.968, 13.261], [3.899, 9.677, 11.418], [9.097, 10.41, 7.548], [0.499, 3.767, 11.894], [2.568, 8.235, 5.588], [4.79, 2.667, 11.281], [8.727, 3.839, 7.217], [10.458, 9.895, 11.944], [7.144, 1.006, 9.75], [7.56, 3.459, 6.128], [8.846, 5.952, 12.083], [10.188, 4.301, 6.58], [4.833, 5.496, 14.75], [1.618, 2.688, 5.738], [0.97, 7.788, 8.941], [1.387, 6.244, 9.189], [9.996, 0.926, 11.592], [4.386, 8.223, 7.665], [0.394, 2.138, 12.221], [6.209, 0.022, 7.584], [9.972, 0.902, 9.983], [0.701, 8.116, 7.406], [10.209, 9.089, 5.388], [0.688, 4.007, 10.332], [4.693, 4.224, 10.917], [6.171, 10.5, 5.954], [0.667, 1.459, 7.844], [8.21, 5.842, 10.589], [4.608, 5.296, 12.165], [4.195, 7.306, 10.19], [5.818, 1.536, 5.493], [7.659, 10.104, 5.378], [1.819, 3.884, 8.094], [4.148, 8.184, 6.042], [5.887, 1.155, 8.694], [1.2, 8.951, 6.102], [4.926, 4.071, 5.94], [9.696, 1.158, 8.434], [5.078, 9.391, 5.453], [9.789, 4.67, 12.399], [4.322, 4.034, 15.177], [1.77, 10.483, 6.114], [5.759, 2.565, 7.903], [6.196, 7.783, 18.927], [4.279, 2.517, 22.197], [0.279, 9.52, 20.609], [4.459, 2.823, 14.144], [3.212, 1.132, 12.348], [5.425, 9.653, 18.462], [6.945, 7.767, 21.095], [6.563, 9.735, 16.782], [4.281, 6.016, 22.196], [3.136, 0.768, 22.619], [4.294, 0.138, 15.152], [5.578, 7.765, 22.567], [2.669, 7.72, 14.863], [0.281, 6.019, 20.609], [5.529, 9.519, 20.611], [6.81, 5.726, 16.889], [0.326, 4.267, 22.564], [8.055, 2.517, 20.806], [8.057, 6.017, 20.804], [2.66, 4.435, 17.454], [7.74, 0.658, 15.029], [5.474, 8.542, 13.751], [1.239, 5.969, 16.961], [5.505, 5.951, 18.417], [9.265, 2.606, 16.875], [1.737, 2.578, 17.094], [8.385, 4.267, 22.617], [0.045, 6.186, 18.574], [5.526, 2.518, 20.61], [3.137, 7.768, 22.618], [1.358, 4.247, 19.0], [3.807, 9.047, 17.473], [0.276, 2.516, 20.606], [9.53, 2.516, 22.194], [3.134, 4.268, 22.622], [8.033, 9.33, 11.113], [5.576, 4.266, 22.566], [9.533, 9.516, 22.197], [4.232, 0.958, 18.233], [9.53, 6.016, 22.194], [0.329, 0.768, 22.566], [7.891, 4.156, 17.325], [1.694, 4.267, 21.093], [2.807, 9.518, 20.807], [2.563, 2.359, 13.732], [5.529, 6.016, 20.609], [1.915, 0.813, 14.685], [1.535, 7.746, 18.961], [9.477, 7.804, 18.298], [8.387, 0.769, 22.621], [4.281, 9.517, 22.196], [6.944, 0.767, 21.096], [1.212, 9.373, 16.828], [0.146, 9.423, 18.518], [6.099, 10.062, 14.853], [1.391, 0.735, 18.929], [2.804, 2.518, 20.808], [2.808, 6.016, 20.807], [5.266, 2.595, 18.509], [5.577, 0.769, 22.568], [1.693, 0.766, 21.092], [2.455, 7.711, 16.862], [2.668, 4.307, 15.161], [8.056, 9.518, 20.813], [1.696, 7.767, 21.093], [6.699, 2.54, 17.006], [8.387, 7.764, 22.621], [0.328, 7.768, 22.565], [6.943, 4.267, 21.093], [6.724, 4.228, 18.982], [7.925, 0.953, 16.985], [0.218, 2.43, 18.384], [5.896, 6.545, 13.334], [9.404, 4.545, 18.499], [2.65, 0.537, 16.82], [2.573, 7.693, 12.2], [4.105, 4.239, 18.948], [3.816, 6.256, 17.382], [4.476, 3.548, 16.696], [6.73, 0.797, 18.928], [2.819, 5.976, 13.546], [3.117, 9.56, 13.63]]}, "structure_after_r2SCAN": {"cell_angstrom": [10.5, 10.5, 28.0], "elements": "Si O Si O O Si Si O Si O O O O Si O Si O O O O Si O Si O O Si Si Si O O O O Si O O Si O O O Si O O O Si O Si O O O O O O O Si Si O O O O O O O Si Si Si O Si O O Si O O O Hf O O O Hf Hf O Hf O O O O O O O O O O Hf O O O Hf O O O Hf O O O O O Hf O O O Hf O Hf O Hf Hf O Hf O O O O O Hf Hf O Hf Hf O O O Hf O Hf Hf O O Hf O O O Hf O Hf Hf Lu O Lu O O O O O Lu Lu", "tags": "0000110001101111111110100001111010101101010011010100110011100000000011001221112122121221222111111121221122212212212212111222111122122112212221111111111111", "positions_angstrom": [[4.75, 7.036, 8.725], [2.42, 5.132, 5.98], [0.911, 1.338, 6.244], [9.968, 1.146, 5.475], [8.43, 1.169, 12.049], [7.158, 5.515, 9.37], [4.015, 5.354, 6.357], [6.361, 6.863, 8.935], [9.177, 10.267, 5.908], [10.1, 8.212, 9.744], [5.895, 0.406, 11.99], [8.077, 5.046, 8.078], [1.736, 4.122, 12.726], [4.452, 0.939, 11.253], [5.992, 4.548, 9.979], [9.531, 8.672, 11.19], [3.238, 4.474, 10.184], [9.263, 0.387, 18.26], [4.578, 0.791, 9.593], [2.102, 8.707, 9.652], [1.843, 4.702, 9.451], [4.184, 5.686, 7.966], [3.145, 8.343, 10.849], [8.884, 2.545, 8.19], [4.571, 6.675, 5.569], [6.017, 2.934, 6.332], [1.333, 4.062, 6.573], [7.312, 0.32, 11.216], [9.61, 7.353, 12.13], [7.756, 5.951, 13.286], [3.864, 9.644, 11.442], [9.097, 10.41, 7.548], [0.432, 3.761, 11.861], [2.568, 8.235, 5.588], [4.809, 2.634, 11.263], [8.727, 3.839, 7.217], [10.424, 9.87, 11.937], [7.137, 1.008, 9.75], [7.56, 3.459, 6.128], [8.787, 5.94, 12.088], [10.188, 4.301, 6.58], [4.654, 5.337, 14.776], [1.618, 2.688, 5.738], [0.97, 7.788, 8.941], [1.391, 6.242, 9.183], [9.951, 0.895, 11.588], [4.386, 8.223, 7.665], [0.346, 2.128, 12.211], [6.209, 0.022, 7.584], [9.958, 0.9, 9.983], [0.701, 8.116, 7.406], [10.209, 9.089, 5.388], [0.639, 4.012, 10.305], [4.678, 4.189, 10.911], [6.171, 10.5, 5.954], [0.667, 1.459, 7.844], [8.167, 5.835, 10.595], [4.588, 5.248, 12.166], [4.179, 7.289, 10.184], [5.818, 1.536, 5.493], [7.659, 10.104, 5.378], [1.819, 3.884, 8.094], [4.148, 8.184, 6.042], [5.887, 1.155, 8.694], [1.2, 8.951, 6.102], [4.926, 4.071, 5.94], [9.696, 1.158, 8.434], [5.078, 9.391, 5.453], [9.704, 4.628, 12.377], [4.097, 3.886, 15.202], [1.77, 10.483, 6.114], [5.759, 2.565, 7.903], [5.963, 7.669, 18.98], [4.037, 2.413, 22.244], [0.037, 9.416, 20.656], [4.253, 2.713, 14.129], [3.114, 1.148, 12.238], [5.207, 9.547, 18.52], [6.703, 7.663, 21.141], [6.393, 9.599, 16.879], [4.04, 5.911, 22.243], [2.894, 0.663, 22.666], [4.199, 0.015, 15.199], [5.336, 7.661, 22.614], [2.509, 7.636, 14.881], [0.039, 5.915, 20.656], [5.288, 9.415, 20.658], [6.571, 5.619, 16.919], [0.084, 4.162, 22.611], [7.813, 2.413, 20.852], [7.816, 5.913, 20.851], [2.433, 4.323, 17.476], [7.573, 0.526, 15.109], [5.295, 8.396, 13.806], [1.033, 5.875, 16.994], [5.278, 5.845, 18.455], [9.055, 2.503, 16.969], [1.516, 2.457, 17.12], [8.144, 4.163, 22.664], [-0.162, 6.094, 18.612], [5.285, 2.414, 20.657], [2.896, 7.664, 22.665], [1.134, 4.138, 19.029], [3.612, 8.931, 17.503], [0.034, 2.412, 20.653], [9.289, 2.412, 22.24], [2.893, 4.164, 22.668], [8.006, 9.311, 11.089], [5.335, 4.162, 22.613], [9.292, 9.412, 22.244], [4.02, 0.843, 18.281], [9.288, 5.912, 22.241], [0.087, 0.664, 22.613], [7.67, 4.067, 17.37], [1.452, 4.163, 21.14], [2.566, 9.414, 20.854], [2.379, 2.253, 13.651], [5.288, 5.912, 20.656], [1.826, 0.68, 14.63], [1.332, 7.648, 19.001], [9.287, 7.715, 18.316], [8.146, 0.665, 22.668], [4.04, 9.413, 22.242], [6.702, 0.663, 21.142], [1.025, 9.285, 16.852], [-0.039, 9.32, 18.554], [5.981, 9.881, 14.956], [1.188, 0.628, 18.978], [2.563, 2.414, 20.855], [2.566, 5.912, 20.854], [5.049, 2.484, 18.545], [5.336, 0.665, 22.615], [1.452, 0.662, 21.139], [2.254, 7.608, 16.88], [2.46, 4.204, 15.173], [7.814, 9.413, 20.86], [1.454, 7.663, 21.14], [6.494, 2.439, 17.052], [8.145, 7.66, 22.667], [0.086, 7.664, 22.612], [6.702, 4.163, 21.14], [6.498, 4.126, 19.021], [7.723, 0.857, 17.063], [0.023, 2.307, 18.434], [5.824, 6.41, 13.443], [9.159, 4.5, 18.545], [2.476, 0.432, 16.815], [2.539, 7.632, 12.186], [3.879, 4.132, 18.96], [3.606, 6.143, 17.396], [4.236, 3.37, 16.711], [6.51, 0.699, 18.978], [2.733, 5.91, 13.558], [3.056, 9.435, 13.652]]}, "run_times": ["melt and quench of 2 cells with the learned potential PET-MAD, 64 runs (154 atoms): 1,735 to 4,875 s each on 4 vCPUs (AMD EPYC, Intel Xeon).", "r²SCAN relaxation, 128 runs (154 atoms): 93 to 988 s each on 16 vCPUs (AMD EPYC, Intel Xeon).", "HSE06 single point, 4 runs (154 atoms): 385 to 633 s each on 16 vCPUs (AMD EPYC, Intel Xeon)."]}